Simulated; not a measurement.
{"formula": "Mn2CrS6", "space_group": "C2/m", "property": "electric field gradients and quadrupole couplings", "method": {"name": "r²SCAN+rVV10", "program": "dft", "known_error": "In our tests on 74 crystals, none a known magnet or with a U, 83 quadrupole couplings lay typically 10% from the measured ones, but small ones can be far off, and in four salts with nearly degenerate d orbitals Fe's Mössbauer splittings were mostly 1.6 to 3 times too large."}, "notes": ["The gradients are for atoms at rest. Vzz is the tensor's principal value of largest size. A coupling is the size of eQVzz/h, for the isotope's tabulated quadrupole moment Q (Stone, IAEA, INDC(NDS)-0833, 2021). A site's number counts its element's sites in the structure's order.", "The gradients are those of the magnetic state, whose order, uneven filling of the orbitals or slight distortion can give a site a gradient or an asymmetry that the structure's symmetry forbids. Where it makes a site's atoms differ, the largest is given. An NQR line leaves out the hyperfine field of that order, which would split it.", "The remaining notes are on the crystal's structure and ground state.", "Without a U, r²SCAN+rVV10 can turn an insulating sulfide or selenide with moments into a metal, as r²SCAN did GaV₄S₈ in our tests, though most such metals had no gap in HSE06 either.", "r²SCAN+rVV10 can give a metal moments that are too large, or that the real one lacks, and can choose the wrong order."], "caution": "Some of these results are doubtful; see the notes after them.", "values": {"sites": {"Mn": {"Vzz_1e21_V_per_m2": 0.12, "asymmetry": 0.43, "Vzz_axis": "at 19° to its shortest bond (to S)", "isotope": "55Mn", "quadrupole_coupling_size_MHz": 0.942, "highest_NQR_line_MHz": 0.273}, "Cr": {"Vzz_1e21_V_per_m2": -0.4, "asymmetry": 0.67, "isotope": "53Cr", "quadrupole_coupling_size_MHz": 1.44, "highest_NQR_line_MHz": 0.772}, "S1": {"Vzz_1e21_V_per_m2": -4.7, "asymmetry": 0.38, "isotope": "33S", "quadrupole_coupling_size_MHz": 7.88, "highest_NQR_line_MHz": 4.03}, "S2": {"Vzz_1e21_V_per_m2": -2.56, "asymmetry": 0.49, "isotope": "33S", "quadrupole_coupling_size_MHz": 4.29, "highest_NQR_line_MHz": 2.23}, "S3": {"Vzz_1e21_V_per_m2": 4.34, "asymmetry": 0.98, "isotope": "33S", "quadrupole_coupling_size_MHz": 7.29, "highest_NQR_line_MHz": 4.19}}}, "structure": {"cell": {"a": 14.836, "b": 3.344, "c": 6.859, "beta": 104.89}, "sites": [["Mn", "4i", 0.3339, 0, 0.6666], ["Cr", "2a", 0, 0, 0], ["S", "4i", 0.1653, 0, 0.096], ["S", "4i", 0.1698, 0, 0.5728], ["S", "4i", 0.4956, 0, 0.7538]], "relaxed_in": "r²SCAN+rVV10", "starting_structure": "a calculated one from the Alexandria database"}, "ground_state": {"method": "r²SCAN+rVV10", "program": "dft", "energy_above_hull_meV_per_atom": 48, "magnetic_order": "ferromagnetic"}, "notes_on_the_results": {"notes": ["At Mn, a coarser mesh of k-points changes the gradient by 7%.", "By Löwdin's projections, Mn's d orbitals hold 5.41 electrons, and dxy + dx²−y² − (dxz + dyz)/2 − dz² is −0.01, with z along the axis of Vzz. These counts move charge from anions to cations, so they compare only between sites with like neighbours, and to about 0.03 electron. A positive imbalance makes Vzz more positive, but uneven p orbitals, which aren't counted, often outweigh it.", "At Cr, S1, S2 and S3, a coarser mesh of k-points may change the gradient by up to a quarter, or by 0.04 × 10²¹ V/m² where it is small.", "Where the asymmetry is near 1, Vzz's sign and axis say little."]}, "run_times": {"this_property": ["r²SCAN+rVV10 single point with electric field gradients, 2 runs (9 atoms, spin-polarised): 68 s (1,280 k-points) and 2.8 min (2,304 k-points) on 16 vCPUs (AMD EPYC).", "r²SCAN+rVV10 single point (9 atoms, 640 k-points, spin-polarised): 33 s on 16 vCPUs (AMD EPYC).", "Together these used 72 vCPU-minutes."]}}